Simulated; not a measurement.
{"formula": "La9InSn2", "space_group": "P4/mmm", "property": "plasma frequency and Fermi velocity", "method": {"name": "r²SCAN", "program": "The DFT code and BoltzTraP2 26.3.1", "known_error": "In our tests on 28 metals, its plasma frequencies missed the measured ones by 13% in the median and were mostly too high, most of all in the magnets Fe and FeSn, at 1.7 and 2.6 times the measured."}, "notes": ["BoltzTraP2 interpolated the bands from 945 irreducible k-points. The sums over the Fermi surface are at 300 K, without spin–orbit coupling. The plasma frequency is Drude's, unscreened. All electrons are taken to have one mean free path λ, which isn't calculated. Correlations that make electrons heavier are left out.", "These are the figures of the magnetic order that is given, and can change much with that order."], "caution": "The crystal's structure or ground state is in some doubt; see the notes after the results.", "values": {"plasma_frequency_eV": 3.26, "rms_fermi_velocity_1e5_m_per_s": 3.41, "resistivity_times_mean_free_path_1e-16_ohm_m2": 17.0, "lowest_plasma_frequency_eV": 3.11, "highest_plasma_frequency_eV": 3.34, "resistivity_times_mean_free_path_along_best_axis_1e-16_ohm_m2": 16.2, "resistivity_times_mean_free_path_along_worst_axis_1e-16_ohm_m2": 18.7, "spin_polarisation_of_current_percent": 10}, "structure": {"cell": {"a": 5.066, "c": 15.148}, "sites": [["La", "1a", 0, 0, 0], ["La", "2e", 0, 0.5, 0.5], ["La", "2g", 0, 0, 0.3341], ["La", "4i", 0, 0.5, 0.1686], ["In", "1c", 0.5, 0.5, 0], ["Sn", "2h", 0.5, 0.5, 0.3335]], "relaxed_in": "r²SCAN", "starting_structure": "a calculated one from the Alexandria database"}, "ground_state": {"method": "r²SCAN", "program": "dft", "energy_above_hull_meV_per_atom": 0, "magnetic_order": "ferromagnetic", "kind_of_order_is_decided_in_this_method": false}, "notes_on_the_results": {"notes": ["The plasma frequency is 3.34 eV in the ab plane and 3.11 along c, with a root mean square of 3.26.", "The resistivity times λ is 16.2 × 10⁻¹⁶ Ω m² in the ab plane and 18.7 along c, with a harmonic mean of 17.0.", "The mean plasma frequency is 2.42 eV for the majority spin and 2.19 eV for the minority spin, which add in squares. In these sums the two spins have 0.56 and 0.58 states per eV and atom, with root-mean-square velocities of 3.60 and 3.21 × 10⁵ m/s. With one relaxation time, the current's spin polarisation is 10%, in favour of the majority spin.", "The remaining notes are on the crystal's structure and ground state.", "The magnetic order is undecided, since the lowest states are too close to rank with confidence. DFT often gives a metal weak moments that the real one lacks, so this one's may not be real."]}, "run_times": {"this_property": ["r²SCAN single point with band energies, 10 runs (12 atoms, 256 k-points, spin-polarised): from 46 s (bands at 30 k-points) to 1.7 min (bands at 472 k-points) on 16 vCPUs (AMD EPYC), summing to 13 min.", "BoltzTraP2, band interpolation and Boltzmann transport, 5 runs (12 atoms): from 5 s (23 bands, 30 irreducible k-points) to 19 s (25 bands, 945 irreducible k-points) on 4 vCPUs (AMD EPYC), summing to 44 s.", "Together these used 3.5 vCPU-hours."]}}